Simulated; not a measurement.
{"formula": "Ba2CaPdO6", "space_group": "Fm-3m", "property": "relaxed structure and formation energy", "method": {"name": "r²SCAN", "program": "dft", "known_error": "On oxides and halides in our tests, it missed measured formation enthalpies by 0.07 eV per atom and volumes by 1% on average. Its competing phases and elements may have used any of our builds. Put on one zero, their energies agreed within 0.13 meV per atom in nine of ten, but about one magnetic run in fifty ended in another state."}, "notes": ["The hull is built from a list of measured and predicted phases of these elements, in the same method. Most of those were relaxed by a learned potential and then loosely by DFT, which in a few left the potential's cell as it was.", "In our tests the cohesive energies of 22 transition metals missed by 0.4 eV per atom on average, and a compound carries its elements' errors in proportion.", "The states at the Fermi level are averaged over about 0.1 eV.", "The formation energy is relative to bcc Ba, fcc Ca, fcc Pd (ferromagnetic in r²SCAN, unlike the real metal; the moments lower that metal by about 10 meV per Pd atom) and O₂ molecules.", "Our list of phases has no other structure of this formula, so none was compared.", "Without a U, r²SCAN can turn an insulating oxide or halide with moments into a metal.", "r²SCAN can give a metal moments that are too large, or that the real one lacks, and can choose the wrong order."], "structure": {"cell": {"a": 8.362}, "sites": [["Ba", "8c", 0.25, 0.25, 0.25], ["Ca", "4a", 0, 0, 0], ["Pd", "4b", 0.5, 0.5, 0.5], ["O", "24e", 0.2674, 0, 0]], "relaxed_in": "r²SCAN", "before_relaxation": {"source": "a calculated one from the Open Quantum Materials Database", "space_group": "P2_1/c", "cell": {"a": 5.874, "b": 5.911, "c": 10.193, "beta": 124.96}, "sites": [["Ba", "4e", 0.2505, 0.006, 0.75], ["Ca", "2a", 0, 0, 0], ["Pd", "2d", 0.5, 0, 0.5], ["O", "4e", 0.2453, 0.0006, 0.2652], ["O", "4e", 0.2591, 0.7182, 0.0107], ["O", "4e", 0.2924, 0.2487, 0.0104]]}}, "values": {"formation_energy_eV_per_atom": -2.011, "energy_above_hull_meV_per_atom": 91, "cohesive_energy_eV_per_atom": 4.74, "band_gap_eV": 0.0, "states_at_fermi_level_per_eV_per_atom": 0.74, "unenhanced_sommerfeld_coefficient_mJ_per_K2_per_mol_of_atoms": 1.75, "density_g_per_cm3": 5.87, "volume_Å3_per_atom": 14.62, "magnetic_order": "ferromagnetic", "kind_of_order_is_decided_in_this_method": true, "net_moment_μB_per_formula_unit": 2.0, "dimensions_of_bonding": 3, "is_polar": false, "nearest_neighbours_Å": {"Pd–O": 1.94, "Ca–O": 2.24, "Ba–O": 2.96}, "neighbours": {"Ba": "12 O at 2.96 Å [BaO₁₂ cuboctahedron]", "Ca": "6 O at 2.24 Å [CaO₆ octahedron]", "Pd": "6 O at 1.94 Å [PdO₆ octahedron]", "O": "1 Pd at 1.94 Å, 1 Ca at 2.24 Å and 4 Ba at 2.96 Å"}, "shortest_distances_of_other_pairs_Å": {"Ba–Ca": 3.62, "Ba–Pd": 3.62}, "lowest_mixture_of_other_formulas": [{"formula": "BaPdO3", "space_group": "P6_3cm", "share_of_atoms": 0.385, "formation_energy_eV_per_atom": -1.664, "structure_is_by_analogy": true}, {"formula": "BaO2", "space_group": "I4/mmm", "share_of_atoms": 0.3, "formation_energy_eV_per_atom": -2.087, "structure_is_from": "the Materials Project"}, {"formula": "Ca6PdO8", "space_group": "Fm-3m", "share_of_atoms": 0.231, "formation_energy_eV_per_atom": -2.724, "structure_is_by_analogy": true}, {"formula": "Ba3CaPdO6", "space_group": "R-3c", "share_of_atoms": 0.085, "formation_energy_eV_per_atom": -2.453, "structure_is_by_analogy": true}], "energy_above_that_mixture_meV_per_atom": 91}, "notes_on_the_results": {"notes": ["DFT reaches this structure both by itself and after a learned potential has taken the relaxation's first steps. No distortion of lower symmetry was looked for, except any that an order of spins or orbitals brings, so the crystal may be unstable against one.", "The crystal's relaxation began in space group P2_1/c with 20 atoms in the primitive cell, and ended within 0.03 Å of the higher symmetry of space group Fm-3m.", "Through its 12 O, Ba shares faces with 6 Ba, 4 Ca and 4 Pd, and corners with 12 Ba. Through its 6 O, Ca shares faces with 8 Ba, and corners with 6 Pd. Through its 6 O, Pd shares faces with 8 Ba, and corners with 6 Ca."]}, "run_times": {"relaxation_and_ground_state": ["The learned potential PET-MAD, first guess at the structure, which DFT may not use (20 atoms): 10 s on 4 vCPUs (AMD EPYC).", "r²SCAN single point, 2 runs (20 atoms, 36 k-points, spin-polarised): 32 s each on 4 vCPUs (Intel Xeon).", "r²SCAN single point, 10 runs: from 10 s (20 atoms, 96 k-points, light settings) to 52 s (80 atoms, 32 k-points, spin-polarised, light settings) on 16 vCPUs, summing to 3.8 min.", "r²SCAN relaxation, 9 runs (spin-polarised): from 37 s (20 atoms, 60 k-points, 4 steps) to 6.1 min (80 atoms, 80 k-points, 2 steps) on 16 vCPUs (Intel Xeon), summing to 21 min.", "r²SCAN single point with band energies, 2 runs (10 atoms, 576 k-points, spin-polarised): 30 s (bands at 400 k-points) and 49 s (bands at 80 k-points) on 16 vCPUs (Intel Xeon).", "Together these used 7.1 vCPU-hours."]}}